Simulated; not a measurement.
{"formula": "Bi2TeSe2", "space_group": "R-3m", "property": "large polarons", "method": {"name": "r²SCAN+rVV10, by Fröhlich's model and Feynman's solution of it, from the band masses, the Born charges and the vibrations at Γ, with the response to a field in r²SCAN", "program": "dft", "known_error": "In our tests on six simple semiconductors and halides, the electrons' coupling lay within 20% of the value that follows from measurements in five (listed by Devreese, arXiv:cond-mat/0004497) and was half of it in CuCl (whose measured phonon we took from memory), and holes, edges of d or f bands and compounds of Pb, Bi or Po weren't tested."}, "notes": ["Spin–orbit coupling is left out. Where the edge is made of the p, d or f levels of Bi or Te or Se, it can change a mass severalfold, and the other values change with the mass.", "Masses are in electron masses, at the polar phonons' energy from each band edge, and α is the Fröhlich coupling. The model leaves out short-range forces, which can trap a carrier whatever its α.", "The remaining notes are on the crystal's structure and ground state.", "The ground state's two gaps alone don't show whether spin–orbit coupling has inverted the bands.", "Without spin–orbit coupling, the gap in r²SCAN+rVV10 of a compound of Pb, Bi or Po can be far wider than the real one, as it is in PbTe and Bi₂Te₃.", "With spin–orbit coupling a gap in r²SCAN+rVV10 is usually too narrow, unless the bands are inverted, so it needn't be nearer the real one than the gap without."], "caution": "Some of these results are doubtful; see the notes after them.", "values": {"electron_frohlich_coupling": null, "electron_polaron_binding_meV": null, "electron_polaron_mass_m_e": null, "hole_frohlich_coupling": null, "hole_polaron_binding_meV": null, "hole_polaron_mass_m_e": null, "mean_longitudinal_polar_phonon_meV": 17}, "structure": {"cell": {"a": 4.235, "c": 29.878}, "sites": [["Bi", "6c", 0, 0, 0.4043], ["Te", "3a", 0, 0, 0], ["Se", "6c", 0, 0, 0.2122]], "relaxed_in": "r²SCAN+rVV10", "starting_structure": "a calculated one from the Materials Project"}, "ground_state": {"method": "r²SCAN+rVV10", "program": "dft", "energy_above_hull_meV_per_atom": 41, "magnetic_order": "none"}, "notes_on_the_results": {"notes": ["ε∞ is 18.81 and ε₀ is 73.3, and 1/ε∞ − 1/ε₀, as a mean over directions, is 0.0375. The longitudinal polar modes that screen most lie between 12 and 20 meV.", "Electrons, at Γ: the conductivity mass is 0.15, and α uses ⟨√m⟩² = 0.19. Summed over the polar modes, α is 0.46, and with a mean phonon of 17 meV the length √(ħ/2mω) is 34.5 Å. The polaron is bound by 7.7 meV, and its mass is 0.17. With the band's anisotropy, the coupling is taken to add to the polaron's mass as α = 0.61 would in a round band. By direction and band, the masses run from about 0.10 to 1.3 or more, so one mass stands for them only roughly. None of these numbers for the electrons counts as a value, since in r²SCAN+rVV10 another valley, or a flat stretch of the band, lies within 0.05 eV of their edge, and the model leaves that out.", "Holes, at Γ: the conductivity mass is 0.34, and α uses ⟨√m⟩² = 0.39. Summed over the polar modes, α is 0.67, and with a mean phonon of 17 meV the length √(ħ/2mω) is 24.1 Å. The polaron is bound by 11.2 meV, and its mass is 0.39. With the band's anisotropy, the coupling is taken to add to the polaron's mass as α = 0.79 would in a round band. By direction and band, the masses run from about 0.24 to 1.7 or more, so one mass stands for them only roughly. None of these numbers for the holes counts as a value, since in r²SCAN+rVV10 another valley, or a flat stretch of the band, lies within 0.05 eV of their edge, and the model leaves that out.", "With so narrow a calculated gap, ε∞ and a light band's mass can be far off, and the polarons' values with them.", "Spin–orbit coupling more than halves the gap in r²SCAN+rVV10, so these values, which leave it out, may be far off.", "The remaining notes are on the crystal's structure and ground state.", "Another structure of this formula, one from the Materials Project in space group R3m, lies 40 meV per atom below the crystal."]}, "run_times": {"this_property": ["r²SCAN+rVV10 finite-difference Γ-point phonons with their ground state (5 atoms, 200 k-points): 8 s on one H100 GPU.", "r²SCAN DFPT permittivity and Born charges with their ground state (5 atoms, 200 k-points, 2,304-point k-mesh for the field's response in a reduced basis): 3.1 min on one H100 GPU.", "r²SCAN+rVV10 single point with band energies, 6 runs (5 atoms, 200 k-points): from 7 s to 10 s (both of those: bands at 11 k-points) on 4 vCPUs, summing to 50 s.", "Together these used 3.3 vCPU-minutes and 3.2 min of an H100."]}}